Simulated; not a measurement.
{"formula": "LiCrGe2O6", "space_group": "P2_1/c", "property": "the elastic constants, and the bulk, shear and Young's moduli", "method": {"name": "small strains, starting from the crystal as relaxed in PBEsol", "program": "our DFT code", "run_in": "PBEsol", "as_run": ["Our DFT code strained the relaxed crystal, in PBEsol."], "in_general": "The cell is strained slightly along each independent direction, its atoms are relaxed, and the elastic constants are read from the stresses, in the ground state's own method and magnetic order. The moduli are Hill's means for a dense polycrystal at 0 K. They say how a perfect crystal gives at first, and nothing of when it yields or breaks. Our DFT code, VASP or ABINIT gives the forces and stresses, and our own scripts fit the constants to them. Outside our DFT code they also relax the atoms, and they correct VASP's stress for its cutoff."}, "notes": ["Our DFT code strained the relaxed crystal, in PBEsol."], "structure": {"cell": {"a": 9.576, "b": 8.673, "c": 5.318, "beta": 103.03}, "sites": [["Li", "4e", 0.2428, 0.0128, 0.4592], ["Cr", "4e", 0.2483, 0.6613, 0.4571], ["Ge", "4e", 0.0541, 0.1573, 0.829], ["Ge", "4e", 0.4547, 0.1542, 0.2216], ["O", "4e", 0.1138, 0.1842, 0.1672], ["O", "4e", 0.1329, 0.5075, 0.2418], ["O", "4e", 0.1369, 0.6666, 0.738], ["O", "4e", 0.3554, 0.6649, 0.1796], ["O", "4e", 0.3822, 0.205, 0.4898], ["O", "4e", 0.3874, 0.5303, 0.6638]], "relaxed_in": "PBEsol", "starting_structure": "a measured one from the Crystallography Open Database"}, "values": {"bulk_modulus_in_GPa": 107, "shear_modulus_in_GPa": 56, "Young's_modulus_in_GPa": 143}, "notes_on_the_results": {"notes": ["Elastic constants in GPa (atoms relaxed under strains of about 1%, x along a and y in the plane of a and b): C₁₁ = 190, C₁₂ = 87.2, C₁₃ = 73.0, C₂₂ = 170, C₂₃ = 61.3, C₃₃ = 163, C₄₄ = 55.7, C₅₅ = 66.0, C₆₆ = 61.6, C₁₅ = 8.1, C₂₅ = 4.3, C₃₅ = −5.1, C₄₆ = 6.7.", "A polycrystal, by Hill's mean: bulk modulus 107 GPa, shear modulus 56.0 GPa, Young's modulus 143 GPa, Poisson's ratio 0.28."]}, "run_times": {"this_calculation": ["Our DFT code, PBEsol relaxation in a fixed cell for the elastic constants, 9 runs (40 atoms, 54 k-points, spin-polarised): from 56 s (2 steps) to 3.3 min (6 steps) on 16 vCPUs, summing to 20 min."]}}